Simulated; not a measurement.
{"material": "Pt(001) on ZrO₂(210) (polar orthorhombic hafnia structure)", "family": "metal films on oxides and halides", "design": {"metal": "Pt(001)", "substrate": "o-ZrO2(210)"}, "interface": "Pt(001) on ZrO₂(210) (polar orthorhombic hafnia structure)", "metal_structure": "fcc", "model": "A clean film on a clean face, at 0 K. It is strained to a common cell with at least six of its atoms to a layer, and never to a smaller one or a multiple of that, even where the two lattices match, so it usually meets the face at many different sites. The work of adhesion is the work to part them, or twice the metal's surface energy if that is less. The contact angle follows from it by the Young–Dupré equation.", "method": "r²SCAN+rVV10 with PAW at 450 eV, in the DFT code. The learned potential PET-MAD searched for the face's reconstruction and the film's placing, and DFT relaxed the lowest that it found, with the ceramic's lower half held and the film's outer layers rigid. There is no dipole correction. Each material's crystal and surface energy, and an insulator's band edges, were calculated once beforehand, and aren't among this design's timed runs.", "check_against_measurements": {"summary": "The work of adhesion was compared with published wetting, mostly read at second hand (Harding 1970, Ogino 1973, Li 1992, Gladkikh 2015, and others). Nearly all is of liquid drops, whose works were divided by 0.78, the median ratio of the liquids' measured tensions to the calculated surface energies. On 46 pairs, changes were 0.73 J/m² off, against 0.84 for predicting none, but changes of substrate alone were no better than predicting none, and Fe, Co and Ni on silica came out about 1 J/m² too low. So the least change is supported only for a change of metal. A single contact angle, fitted to all pairs, does better, at 0.60. Pairs that reacted in the laboratory were left out, though some are allowed here, such as Ti on MgO. The angle was not scored, and the height and the barrier are unchecked. Three pairs that were found later, on Y₂O₃ and BaTiO₃, were missed by 0.4 to 0.6 J/m², and leave those figures nearly as they are. Only 16 of the listed crystals were compared, so the rest are unchecked, as are films of Sb, Bi and compounds.", "properties": {"work of adhesion": {"bar": "missed, with an error in a change of 0.73 J/m² where at most 0.45 was allowed, and 73% of signs right where 80% were needed", "least_change_taken_as_resolved": "0.8 J/m²"}}, "failed": {"a work of adhesion's change between two substrates": "an error in a change of 0.68 J/m², against a bar of 0.45 and 0.60 for predicting no change"}}, "known_limit": "The work to part is the strained film's, while the metal's surface energy is the unstrained one. The contact angle, the cap on the work of adhesion and any interface energy therefore mix the two, and may be biased where the strain changes the film's area by over 5%, as it does in this cell. The size of that bias wasn't calculated.", "warnings": ["To fit the cell, the film is strained by over 7% in one direction, far more than a thick film would hold. The work to part is that strained film's, while the metal's surface energy, which sets the contact angle and caps the work of adhesion, is the unstrained one."], "caution": "Some of these results are doubtful; see the notes after them.", "work_of_adhesion_J_per_m2": 1.76, "work_to_part_J_per_m2": 1.76, "work_to_part_before_sides_relax_J_per_m2": 2.43, "work_to_part_by_PET_MAD_J_per_m2": 1.32, "given_back_as_sides_relax_J_per_m2": {"film": 0.09, "ceramic": 0.58}, "contact_angle_degrees": 107, "metal_surface_energy_J_per_m2": 2.5, "ceramic_surface_energy_mean_of_both_faces_J_per_m2": 1.75, "first_layer_above_highest_ceramic_atom_angstrom": 2.06, "first_layer_to_nearest_ceramic_atom": {"Pt–O": {"least_angstrom": 1.99, "mean_angstrom": 2.82, "film_atoms": 8, "film_atoms_near_the_least": 3, "near_means_within_angstrom": 0.35}, "Pt–Zr": {"least_angstrom": 2.71, "mean_angstrom": 3.11, "film_atoms": 8, "film_atoms_near_the_least": 6, "near_means_within_angstrom": 0.35}}, "in_the_top_angstrom_of_a_cell_of_the_bare_face": "4 O and 2 Zr", "area_angstrom2": 58.0, "film_principal_strains": [0.0279, -0.0842], "angle_as_laid_between_film_shortest_in_plane_bond_and_face_shortest_repeat_degrees": 0.0, "k_mesh": [5, 2, 1], "electron_barrier_with_HSE06_edges_eV": 2.73, "ceramic_HSE06_gap_on_its_mesh_eV": 5.52, "barrier_range_over_the_middle_atoms_eV": 0.94, "barrier_definition": "The bulk's HSE06 conduction edge, lined up on the electrostatic potential at the slab's middle atoms, less the slab's r²SCAN+rVV10 Fermi level. The range is the span of those atoms' line-ups. That span is between single sites of a thin, relaxed slab, and isn't the mean's error. In 173 test designs the innermost atoms alone moved the mean by at most about 0.25 eV.", "bulk_HSE06_and_r2SCAN_edges_seconds_on_16_CPUs": 137, "crystals": ["ZrO₂ is indexed in Pca21, with a = 5.271 Å, b = 5.061 Å, c = 5.084 Å, as DFT relaxed it. It started from the Materials Project's entry mp-556605, which PET-MAD relaxed first."], "structure_relaxed_by_PET_MAD": {"cell_angstrom": [[0.0, 5.084, 0.0], [-11.413, 0.0, 0.0], [0.0, 0.0, 28.015]], "elements": ["O", "Zr", "Zr", "O", "O", "O", "O", "O", "O", "Zr", "Zr", "O", "O", "Zr", "Zr", "O", "O", "O", "O", "O", "O", "Zr", "Zr", "O", "O", "Zr", "Zr", "O", "O", "O", "O", "O", "O", "Zr", "Zr", "O", "O", "Zr", "Zr", "O", "O", "O", "O", "O", "O", "Zr", "Zr", "O", "Pt", "Pt", "Pt", "Pt", "Pt", "Pt", "Pt", "Pt", "Pt", "Pt", "Pt", "Pt", "Pt", "Pt", "Pt", "Pt", "Pt", "Pt", "Pt", "Pt", "Pt", "Pt", "Pt", "Pt", "Pt", "Pt", "Pt", "Pt", "Pt", "Pt", "Pt", "Pt"], "positions_angstrom": [[-1.14, 0.905, 5.537], [-11.19, 2.089, 6.309], [-5.427, 0.148, 6.143], [-6.975, 1.186, 5.5], [-3.834, 1.357, 6.306], [-3.708, 3.948, 6.546], [-9.582, 0.937, 6.485], [-9.53, 3.463, 6.622], [-6.193, 3.498, 6.89], [-7.883, 2.297, 6.917], [-2.206, 0.11, 7.046], [-0.918, 3.475, 7.254], [-5.745, 0.954, 7.963], [-4.341, 2.63, 7.973], [-9.827, 4.919, 8.22], [-0.275, 0.998, 8.043], [-8.247, 1.211, 8.626], [-8.144, 3.771, 8.846], [-2.832, 1.285, 8.72], [-2.765, 3.809, 9.026], [-10.61, 3.28, 9.332], [-1.084, 2.549, 9.271], [-6.64, 0.007, 9.559], [-5.507, 3.253, 9.575], [-10.064, 0.716, 10.304], [-8.904, 2.496, 10.373], [-3.015, 0.011, 10.628], [-4.902, 0.751, 10.6], [-1.34, 1.254, 10.866], [-1.215, 3.812, 11.213], [-7.365, 1.228, 11.085], [-7.275, 3.764, 11.332], [-3.72, 3.408, 11.718], [-5.574, 2.503, 11.662], [-11.088, -0.012, 11.896], [-9.931, 3.292, 11.959], [-3.113, 0.847, 12.685], [-1.893, 2.567, 12.761], [-7.491, 4.971, 12.956], [-9.329, 0.777, 12.996], [-5.908, 1.128, 13.246], [-5.802, 3.696, 13.474], [-0.394, 1.29, 13.266], [-0.306, 3.754, 13.866], [-8.422, 3.541, 14.161], [-10.129, 2.438, 13.909], [-4.338, 4.972, 13.934], [-3.056, 3.352, 14.219], [-17.295, 3.437, 16.168], [-14.46, 3.455, 16.225], [-11.651, 3.776, 16.044], [-20.041, 3.631, 16.178], [-15.953, 5.994, 16.449], [-13.136, 6.076, 16.487], [-10.237, 6.292, 16.484], [-18.784, 6.128, 16.469], [-17.482, 4.796, 18.487], [-14.479, 4.792, 18.517], [-11.595, 4.881, 18.467], [-8.877, 4.872, 18.478], [-17.298, 2.258, 18.534], [-14.547, 2.253, 18.537], [-11.756, 2.354, 18.448], [-8.775, 2.335, 18.521], [-15.934, 3.568, 20.552], [-13.08, 3.568, 20.552], [-10.227, 3.568, 20.552], [-18.787, 3.568, 20.552], [-15.934, 6.111, 20.552], [-13.08, 6.111, 20.552], [-10.227, 6.111, 20.552], [-18.787, 6.111, 20.552], [-17.36, 4.84, 22.515], [-14.507, 4.84, 22.515], [-11.654, 4.84, 22.515], [-8.8, 4.84, 22.515], [-17.36, 2.297, 22.515], [-14.507, 2.297, 22.515], [-11.654, 2.297, 22.515], [-8.8, 2.297, 22.515]]}, "structure_relaxed_by_DFT": {"cell_angstrom": [[0.0, 5.084, 0.0], [-11.413, 0.0, 0.0], [0.0, 0.0, 28.015]], "elements": ["O", "Zr", "Zr", "O", "O", "O", "O", "O", "O", "Zr", "Zr", "O", "O", "Zr", "Zr", "O", "O", "O", "O", "O", "O", "Zr", "Zr", "O", "O", "Zr", "Zr", "O", "O", "O", "O", "O", "O", "Zr", "Zr", "O", "O", "Zr", "Zr", "O", "O", "O", "O", "O", "O", "Zr", "Zr", "O", "Pt", "Pt", "Pt", "Pt", "Pt", "Pt", "Pt", "Pt", "Pt", "Pt", "Pt", "Pt", "Pt", "Pt", "Pt", "Pt", "Pt", "Pt", "Pt", "Pt", "Pt", "Pt", "Pt", "Pt", "Pt", "Pt", "Pt", "Pt", "Pt", "Pt", "Pt", "Pt"], "positions_angstrom": [[-1.14, 0.905, 5.537], [-11.19, 2.089, 6.309], [-5.427, 0.148, 6.143], [-6.975, 1.186, 5.5], [-3.834, 1.357, 6.306], [-3.708, 3.948, 6.546], [-9.582, 0.937, 6.485], [-9.53, 3.463, 6.622], [-6.193, 3.498, 6.89], [-7.883, 2.297, 6.917], [-2.206, 0.11, 7.046], [-0.918, 3.475, 7.254], [-5.745, 0.954, 7.963], [-4.341, 2.63, 7.973], [-9.827, 4.919, 8.22], [-0.275, 0.998, 8.043], [-8.247, 1.211, 8.626], [-8.144, 3.771, 8.846], [-2.832, 1.285, 8.72], [-2.765, 3.809, 9.026], [-10.61, 3.28, 9.332], [-1.084, 2.549, 9.271], [-6.64, 0.007, 9.559], [-5.507, 3.253, 9.575], [-10.069, 0.709, 10.287], [-8.901, 2.484, 10.364], [-3.02, 0.032, 10.61], [-4.904, 0.788, 10.561], [-1.338, 1.253, 10.853], [-1.243, 3.812, 11.184], [-7.378, 1.22, 11.085], [-7.246, 3.764, 11.36], [-3.792, 3.507, 11.773], [-5.575, 2.48, 11.664], [-11.082, -0.042, 11.872], [-9.945, 3.259, 11.928], [-3.145, 0.909, 12.635], [-1.877, 2.555, 12.724], [-7.508, 4.959, 12.983], [-9.342, 0.745, 12.977], [-5.883, 1.079, 13.188], [-5.848, 3.644, 13.624], [-0.408, 1.255, 13.24], [-0.301, 3.735, 13.792], [-8.458, 3.489, 14.091], [-10.16, 2.39, 13.899], [-4.318, 4.931, 13.876], [-2.994, 3.391, 14.169], [-17.268, 3.372, 15.973], [-14.416, 3.477, 16.157], [-11.627, 3.809, 15.962], [-20.009, 3.583, 16.104], [-15.861, 6.017, 16.357], [-13.039, 6.16, 16.466], [-10.148, 6.232, 16.431], [-18.725, 6.035, 16.355], [-17.344, 4.788, 18.38], [-14.426, 4.81, 18.436], [-11.564, 4.845, 18.365], [-8.78, 4.826, 18.416], [-17.281, 2.264, 18.372], [-14.499, 2.275, 18.471], [-11.619, 2.332, 18.419], [-8.676, 2.295, 18.437], [-15.883, 3.56, 20.45], [-13.03, 3.56, 20.45], [-10.176, 3.56, 20.45], [-18.736, 3.56, 20.45], [-15.883, 6.102, 20.45], [-13.03, 6.102, 20.45], [-10.176, 6.102, 20.45], [-18.736, 6.102, 20.45], [-17.31, 4.831, 22.413], [-14.456, 4.831, 22.413], [-11.603, 4.831, 22.413], [-8.75, 4.831, 22.413], [-17.31, 2.289, 22.413], [-14.456, 2.289, 22.413], [-11.603, 2.289, 22.413], [-8.75, 2.289, 22.413]]}, "notes_on_the_results": {"warnings": ["The first layer's atoms have moved sideways against one another by 0.7 Å in rms, so that layer has turned or rearranged under the rest of the film, and the results are for that structure. In PET-MAD this placing takes 1.32 J/m² to part, against a median of 1.32 for all 16."]}, "run_times": ["search of a film's placings with PET-MAD (80 atoms): 70 s on 16 vCPUs (AMD EPYC).", "r²SCAN+rVV10 relaxation of a slab, 5 runs (32 to 80 atoms): 38 to 419 s each on 16 vCPUs (AMD EPYC, Intel Xeon).", "r²SCAN+rVV10 levels of a slab (80 atoms): 131 s on 16 vCPUs (Intel Xeon)."]}